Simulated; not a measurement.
{"formula": "LaAuGa2", "space_group": "Cmcm", "property": "electric field gradients and quadrupole couplings", "method": {"name": "r²SCAN", "program": "dft", "known_error": "These runs use's own PAW data, which differ from the ground state's."}, "notes": ["The gradients are for atoms at rest. Vzz is the tensor's principal value of largest size. A coupling is the size of eQVzz/h, for the isotope's tabulated quadrupole moment Q (Stone, IAEA, INDC(NDS)-0833, 2021).", "Spin–orbit coupling is left out, which can move the gradients at and beside Au. In our tests it moved some heavy elements' by next to nothing, and Bi's in Bi₂Se₃ by over half."], "caution": "Some of these results are doubtful; see the notes after them.", "values": {"sites": {"La": {"Vzz_1e21_V_per_m2": 4.18, "asymmetry": 0.04, "isotope": "139La", "quadrupole_coupling_size_MHz": 20.8, "highest_NQR_line_MHz": 4.46}, "Au": {"Vzz_1e21_V_per_m2": 1.74, "asymmetry": 0.2, "Vzz_axis": "along c", "isotope": "197Au", "quadrupole_coupling_size_MHz": 23.0, "highest_NQR_line_MHz": 11.6}, "Ga": {"Vzz_1e21_V_per_m2": -1.36, "asymmetry": 0.13, "isotope": "69Ga", "quadrupole_coupling_size_MHz": 5.62, "highest_NQR_line_MHz": 2.82}}}, "structure": {"cell": {"a": 4.73, "b": 10.566, "c": 6.71}, "sites": [["La", "4c", 0, 0.0999, 0.25], ["Au", "4c", 0, 0.8003, 0.25], ["Ga", "8f", 0, 0.3814, 0.0553]], "relaxed_in": "r²SCAN", "starting_structure": "a calculated one from the Alexandria database"}, "ground_state": {"method": "r²SCAN", "program": "dft", "energy_above_hull_meV_per_atom": 59, "magnetic_order": "none"}, "notes_on_the_results": {"notes": ["At Au, a coarser mesh of k-points changes the gradient by 9%.", "By Löwdin's projections in the DFT code, Au's d orbitals hold 9.51 electrons, and dxy + dx²−y² − (dxz + dyz)/2 − dz² is 0.00, with z along the axis of Vzz. These counts move charge from anions to cations, so they compare only between sites with like neighbours, and to about 0.03 electron. A positive imbalance makes Vzz more positive, but uneven p orbitals, which aren't counted, often outweigh it.", "The gradient at Au is less sure than the known error says. Those of linear gold(I) were 11 to 38% too small, and those of square-planar gold(III) up to 1.9 mm/s off, most of all where the measured one is near zero.", "At La and Ga, a coarser mesh of k-points may change the gradient by up to a quarter, or by 0.04 × 10²¹ V/m² where it is small.", "The remaining notes are on the crystal's structure and ground state.", "Another structure of this formula, one from Alexandria in space group Cmcm too but with its atoms arranged differently, lies 50 meV per atom below the crystal."]}, "run_times": {"this_property": ["r²SCAN single point with electric field gradients (8 atoms, 2,304 k-points): 2.4 min on 4 vCPUs (Intel Xeon).", "r²SCAN single point with electric field gradients on a coarser k-mesh as a check (8 atoms, 1,120 k-points): 28 s on 4 vCPUs (Intel Xeon).", "r²SCAN single point (8 atoms, 576 k-points): 60 s on 4 vCPUs (Intel Xeon).", "Together these used 16 vCPU-minutes."]}}